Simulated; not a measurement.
{"formula": "Ba6BiP3", "space_group": "P2_1/m", "property": "electric field gradients and quadrupole couplings", "method": {"name": "r²SCAN+rVV10", "program": "dft", "known_error": "In our tests on 74 crystals, 83 quadrupole couplings of various elements lay typically 10% from the measured ones, and within 25% four times in five, though small ones can be far off."}, "notes": ["The gradients are for atoms at rest. Vzz is the tensor's principal value of largest size. A coupling is the size of eQVzz/h, for the isotope's tabulated quadrupole moment Q (Stone, IAEA, INDC(NDS)-0833, 2021, and for Bi arXiv:2503.19488). A site's number counts its element's sites in the structure's order. The gradients are calculated with harder PAW data than usual, which can change the gradients at elements other than Bi by about a tenth.", "Spin–orbit coupling is left out, which can move the gradients at and beside Bi. In our tests it moved some heavy elements' by next to nothing, and Bi's in Bi₂Se₃ by over half.", "The remaining notes are on the crystal's structure and ground state.", "Without spin–orbit coupling, the gap in r²SCAN+rVV10 of a compound of Pb, Bi or Po can be far wider than the real one, as it is in PbTe and Bi₂Te₃.", "With spin–orbit coupling a gap in r²SCAN+rVV10 is usually too narrow, so it needn't be nearer the real one than the gap without."], "values": {"sites": {"Ba1": {"Vzz_1e21_V_per_m2": -5.17, "asymmetry": 0.35, "isotope": "137Ba", "quadrupole_coupling_size_MHz": 29.5, "highest_NQR_line_MHz": 15.0}, "Ba2": {"Vzz_1e21_V_per_m2": -8.59, "asymmetry": 0.16, "isotope": "137Ba", "quadrupole_coupling_size_MHz": 49.0, "highest_NQR_line_MHz": 24.6}, "Ba3": {"Vzz_1e21_V_per_m2": 11.5, "asymmetry": 0.11, "isotope": "137Ba", "quadrupole_coupling_size_MHz": 65.7, "highest_NQR_line_MHz": 32.9}, "Ba4": {"Vzz_1e21_V_per_m2": 11.6, "asymmetry": 0.02, "isotope": "137Ba", "quadrupole_coupling_size_MHz": 66.2, "highest_NQR_line_MHz": 33.1}, "Ba5": {"Vzz_1e21_V_per_m2": 14.0, "asymmetry": 0.61, "isotope": "137Ba", "quadrupole_coupling_size_MHz": 79.6, "highest_NQR_line_MHz": 42.2}, "Ba6": {"Vzz_1e21_V_per_m2": 12.5, "asymmetry": 0.01, "isotope": "137Ba", "quadrupole_coupling_size_MHz": 71.1, "highest_NQR_line_MHz": 35.6}, "Bi": {"Vzz_1e21_V_per_m2": -9.92, "asymmetry": 0.08, "Vzz_axis": "along b", "isotope": "209Bi", "quadrupole_coupling_size_MHz": 101, "highest_NQR_line_MHz": 16.9}, "P1": {"Vzz_1e21_V_per_m2": 2.21, "asymmetry": 0.31}, "P2": {"Vzz_1e21_V_per_m2": 1.29, "asymmetry": 0.61}, "P3": {"Vzz_1e21_V_per_m2": -0.54, "asymmetry": 0.26}}}, "structure": {"cell": {"a": 12.933, "b": 4.862, "c": 13.396, "beta": 107.54}, "sites": [["Ba", "2e", 0.0304, 0.25, 0.3985], ["Ba", "2e", 0.1053, 0.25, 0.9461], ["Ba", "2e", 0.377, 0.25, 0.5454], ["Ba", "2e", 0.5799, 0.25, 0.9125], ["Ba", "2e", 0.7031, 0.25, 0.2414], ["Ba", "2e", 0.7829, 0.25, 0.7282], ["Bi", "2e", 0.4377, 0.25, 0.2985], ["P", "2e", 0.0415, 0.25, 0.1688], ["P", "2e", 0.3374, 0.25, 0.911], ["P", "2e", 0.8169, 0.25, 0.4945]], "relaxed_in": "r²SCAN+rVV10", "starting_structure": "a calculated one from the Alexandria database"}, "ground_state": {"method": "r²SCAN+rVV10", "program": "dft", "energy_above_hull_meV_per_atom": 18, "magnetic_order": "none"}, "notes_on_the_results": {"notes": ["By Löwdin's projections, Bi's p orbital along the axis of Vzz holds 1.34 electrons, and the two across it 1.32 each on average. These counts move charge from anions to cations, so they compare only between sites with like neighbours, and to about 0.03 electron. In our tests an imbalance of under 0.2 electron followed the gradient poorly."]}, "run_times": {"this_property": ["r²SCAN+rVV10 single point with electric field gradients (20 atoms, 48 k-points, 800 eV cutoff): 69 s on 16 vCPUs (AMD EPYC).", "r²SCAN+rVV10 single point (20 atoms, 48 k-points): 29 s on 16 vCPUs (AMD EPYC).", "Together these used 26 vCPU-minutes."]}}